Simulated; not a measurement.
{"formula": "C7H7FN2S", "space_group": "P2_1/c", "property": "refractive index and optical absorption", "method": {"name": "r²SCAN+rVV10 by independent particles, moved to HSE06's gap, without excitons, local fields, phonons or spin–orbit coupling", "program": "dft", "known_error": "In our tests on three crystals of molecules or rare-gas atoms the refractive index was 6 to 9% too high, partly because their relaxed cells are denser than the measured ones."}, "notes": ["Local fields, which are strong in a molecule or a molecular ion, would lower the index most along its bonds, and can halve the birefringence.", "The onsets rest on HSE06's gap, which is too narrow in such crystals, and leave out excitons, which lower a real edge and so take back much of that error, or reverse it. In our two tests, that gap lay 0.3 and 0.4 eV above the measured edge of absorption.", "Coordinates of k are in the reciprocal axes of the conventional cell.", "The remaining notes are on the crystal's structure and ground state.", "In a crystal of molecules, the gap in r²SCAN+rVV10 was typically 35 to 45% narrower than by G₀W₀ in our tests."], "values": {"refractive_index_at_long_wavelengths": 1.82, "electronic_permittivity": 3.3, "refractive_index_at_589_nm": 1.87, "refractive_index_at_589_nm_by_polarisation": {"at 40° from a": 1.62, "at 45° from c": 1.9, "along b": 2.07}, "birefringence_at_long_wavelengths": 0.385, "birefringence_at_589_nm": 0.442, "abbe_number": 20, "onset_of_direct_absorption_at_1_per_μm_eV": 4.5, "onset_above_band_gap_eV": 0.03, "onset_of_direct_absorption_at_10_per_μm_eV": 4.55, "direct_absorption_at_589_nm_per_μm": 0, "efficiency_of_an_ideal_solar_cell_0.5_μm_thick_by_direct_absorption_percent": 0.0}, "structure": {"cell": {"a": 9.007, "b": 9.672, "c": 8.458, "beta": 94.44}, "sites": [["C", "4e", 0.0677, 0.2516, 0.3877], ["C", "4e", 0.1179, 0.1171, 0.399], ["C", "4e", 0.151, 0.1458, 0.9687], ["C", "4e", 0.2492, 0.08, 0.487], ["C", "4e", 0.2842, 0.179, 0.0541], ["C", "4e", 0.322, 0.6319, 0.1337], ["C", "4e", 0.3342, 0.1851, 0.5616], ["H", "4e", 0.036, 0.7254, 0.6807], ["H", "4e", 0.1124, 0.0396, 0.9631], ["H", "4e", 0.2757, 0.6188, 0.8966], ["H", "4e", 0.3145, 0.0388, 0.7753], ["H", "4e", 0.3455, 0.6173, 0.3738], ["H", "4e", 0.3514, 0.0994, 0.1149], ["H", "4e", 0.4399, 0.161, 0.626], ["N", "4e", 0.289, 0.5611, 0.9976], ["N", "4e", 0.3386, 0.563, 0.2698], ["S", "4e", 0.3413, 0.6932, 0.6304], ["F", "4e", 0.0369, 0.0161, 0.3236]], "relaxed_in": "r²SCAN+rVV10", "starting_structure": "a measured one from the Crystallography Open Database"}, "ground_state": {"method": "r²SCAN+rVV10", "program": "dft", "energy_above_hull_meV_per_atom": 231, "magnetic_order": "none"}, "notes_on_the_results": {"notes": ["Every transition is moved up by 0.83 eV, which makes the least direct gap 4.50 eV, as in HSE06. The band gap in HSE06 is 4.47 eV, and without phonons nothing is absorbed between the two.", "The transition across r²SCAN+rVV10's least direct gap, at a point near k = (0.44, 0.22, 0), is weak: its Kane energy 2|p|²/m is 0.16 eV, as a mean over polarisations. That is summed over the 2 transitions within about 0.03 eV of the lowest. The first transition at that point whose mean Kane energy is 1 eV or more lies 0.09 eV higher. But absorption is strong just above that gap, so the transition across the least direct gap doesn't describe the edge.", "Some polarisation reaches 1 per μm at 4.50 eV, and at 4.63 eV all of them do, a spread of 0.13 eV. The first polarisation lies along b and the last at 31° from c, 90° apart.", "Up to 12 eV, the mean ε₂, smoothed by 0.1 eV, has peaks of 4.7 at 4.8 eV, 3.7 at 6.3 eV, 1.4 at 7.9 eV and 1.7 at 9.1 eV.", "The remaining notes are on the crystal's structure and ground state.", "Its volume ends 8% smaller than in the measured structure from which it began. The calculation leaves out thermal and zero-point expansion."]}, "run_times": {"this_property": ["HSE06 single point with band energies (72 atoms, 8 k-points, bands at 6 k-points): 44 s on 32 vCPUs (Intel Xeon).", "r²SCAN+rVV10 single point with independent-particle optics (72 atoms, 24 k-points, 292 bands, k·p interpolation between the k-points): 77 s on 16 vCPUs (Intel Xeon).", "r²SCAN+rVV10 single point with independent-particle optics (72 atoms, 24 k-points, 1 k-point for the optics, 110 empty bands): 47 s on 16 vCPUs (Intel Xeon).", "Together these used 57 vCPU-minutes."]}}